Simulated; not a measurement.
{"formula": "BiGaTe3", "space_group": "P2_1/m", "property": "refractive index and optical absorption", "method": {"name": "r²SCAN+rVV10 by independent particles, moved to HSE06's gap, without excitons, local fields, phonons or spin–orbit coupling", "program": "dft", "known_error": "In our test on PbTe, whose gap spin–orbit coupling nearly closes, this method falsely made it a solar cell of 28% efficiency."}, "notes": ["Coordinates of k are in the reciprocal axes of the conventional cell.", "The remaining notes are on the crystal's structure and ground state.", "Without spin–orbit coupling, the gap in r²SCAN+rVV10 of a compound of Pb, Bi or Po can be far wider than the real one, as it is in PbTe and Bi₂Te₃.", "With spin–orbit coupling a gap in r²SCAN+rVV10 is usually too narrow, so it needn't be nearer the real one than the gap without."], "caution": "Some of these results are doubtful; see the notes after them.", "structure": {"cell": {"a": 8.191, "b": 4.143, "c": 10.774, "beta": 92.12}, "sites": [["Bi", "2e", 0.2087, 0.25, 0.0696], ["Ga", "2e", 0.4518, 0.25, 0.6191], ["Te", "2e", 0.0113, 0.25, 0.8165], ["Te", "2e", 0.5032, 0.25, 0.853], ["Te", "2e", 0.7176, 0.25, 0.4783]], "relaxed_in": "r²SCAN+rVV10", "starting_structure": "a calculated one from the Alexandria database"}, "values": {"refractive_index_at_long_wavelengths": 3.52, "electronic_permittivity": 12.4, "refractive_index_at_589_nm": 4.32, "refractive_index_at_589_nm_by_polarisation": {"at 20° from c": 3.94, "at 22° from a": 4.48, "along b": 4.53}, "birefringence_at_long_wavelengths": 0.593, "birefringence_at_589_nm": 0.588, "abbe_number": null, "onset_of_direct_absorption_at_1_per_μm_eV": 1.13, "onset_above_band_gap_eV": 0.69, "onset_of_direct_absorption_at_10_per_μm_eV": 1.74, "direct_absorption_at_589_nm_per_μm": 25, "efficiency_of_an_ideal_solar_cell_0.5_μm_thick_by_direct_absorption_percent": 8.6}, "ground_state": {"method": "r²SCAN+rVV10", "program": "dft", "energy_above_hull_meV_per_atom": 110, "magnetic_order": "none"}, "notes_on_the_results": {"notes": ["Spin–orbit coupling takes much of HSE06's gap, so this spectrum, which lacks it, may be far from the real one.", "Every transition is moved up by 0.27 eV, which makes the least direct gap 0.46 eV, as in HSE06. That is also its band gap, to within 0.02 eV.", "The transition across r²SCAN+rVV10's least direct gap, at a point near k = (0.01, 0, −0.2), is weak: its Kane energy 2|p|²/m is 0.05 eV, as a mean over polarisations. The first transition at that point whose mean Kane energy is 1 eV or more lies 0.68 eV higher.", "Direct absorption that is under 1 per μm, but can still matter in a thick piece, begins at the least direct gap of 0.46 eV.", "Some polarisation reaches 1 per μm at 0.51 eV, but from 0.89 to 1.11 eV none does, and only at 1.41 eV do they all. The first polarisation lies along b and the last at 6° from c, 90° apart. In between, the strongest absorption falls back to 0.42 per μm, at 1.09 eV.", "Up to 7 eV, the mean ε₂, smoothed by 0.1 eV, has peaks of 0.49 at 0.7 eV and 16 at 3.5 eV.", "Light of 589 nm lies above the direct gap, so the index there is the real part of a complex one, which we haven't tested and which can change fast with the wavelength. The mean index doesn't rise from 656 nm to 486, where it is 4.42 and 3.97, so it has no Abbe number.", "Sunlight (AM1.5G) offers 66.8 mA/cm² above the band gap of 0.44 eV, of which a film 500 nm thick on a mirror, with no reflection at its front, absorbs 50.8. With only the radiative loss of a perfect absorber with that gap, a film's efficiency would be 8.6%. That is as uncertain as the absorption near the edge.", "The shift exceeds the gap that it corrects, so the strength of the absorption near the edge is uncertain. If p, d or f levels of Bi and Te form a band edge, spin–orbit coupling mixes them, which can brighten a weak or forbidden transition, though not one that parity forbids, and can shrink the spread between polarisations.", "Spin–orbit coupling, which is left out, narrows the least direct gap by 0.30 eV, and may move the onsets by as much. A solar cell's efficiency could be far from this one.", "Spin–orbit coupling may invert these bands, which would make this spectrum's edge false.", "A weaker band lies below the main absorption, and the onset at 1 per μm may be either's.", "The onsets share the error of HSE06's gap. In our tests on 27 semiconductors to which it gave under 1 eV, HSE06 missed the measured gap by 0.2 eV on average.", "The remaining notes are on the crystal's structure and ground state.", "Spin–orbit coupling takes the ground state's density of states at the Fermi level from 0.00 to 0.07 per eV per atom."]}, "run_times": {"this_property": ["HSE06 single point with band energies, 3 runs (10 atoms, 48 k-points): from 31 s (bands at 6 k-points) to 41 s (bands at 11 k-points) on 16 vCPUs (AMD EPYC), summing to 1.9 min.", "r²SCAN+rVV10 single point with independent-particle optics (10 atoms, 100 k-points, 50-point k-mesh for the optics, 139 bands, k·p interpolation between the k-points): 80 s on 4 vCPUs (AMD EPYC).", "r²SCAN+rVV10 single point with independent-particle optics (10 atoms, 100 k-points, 1 k-point for the optics, 15 empty bands): 17 s on 16 vCPUs (AMD EPYC).", "Together these used 39 vCPU-minutes."]}}